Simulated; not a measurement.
{"formula": "Ti3CuO", "space_group": "Cmcm", "property": "Bader charges", "method": {"name": "r²SCAN, with Bader's analysis of the density", "program": "our DFT code", "known_error": "In our tests on over 100 crystals, our DFT code's and VASP's mean charges of an element differed by 0.01 e in the median, and by about 0.3 e at most, in perchlorates, where our DFT code's match a calculation with all the electrons."}, "notes": ["Sites are numbered by element in the order of the structure's list, and are given only where an element's atoms differ by 0.05 e or more.", "A Bader charge is not an oxidation state: in a salt it's usually smaller, and in an alloy it also counts how the atoms share the space.", "Our own script averages the atoms' charges, and gives any maximum of the density on a bond between two like atoms of a non-metal or metalloid to those atoms.", "Electrons between the atoms, as in an electride, count as an atom's unless the density has a maximum there.", "The remaining notes are on the crystal's structure and ground state.", "r²SCAN binds monovalent Cu in oxides too weakly against divalent Cu and the metal, by about 0.1 eV for each Cu atom in our test against measurement. So it makes Cu₂O unstable against CuO and Cu, though the real one is stable."], "values": {"mean_charges_e": {"Ti": 1.11, "Cu": -1.82, "O": -1.52}, "charges_of_unlike_sites_e": {"Ti1": 0.98, "Ti2": 1.18}, "mean_basin_volumes_Å3": {"Ti": 11.6, "Cu": 20.3, "O": 9.8}}, "structure": {"cell": {"a": 3.067, "b": 10.353, "c": 8.171}, "sites": [["Ti", "4c", 0, 0.0478, 0.25], ["Ti", "8f", 0, 0.3702, 0.0493], ["Cu", "4c", 0, 0.7468, 0.25], ["O", "4a", 0, 0, 0]], "relaxed_in": "r²SCAN", "starting_structure": "a calculated one, made by putting other elements into a structure from the Materials Project or the Crystallography Open Database and relaxing it with the learned potential PET-OMat"}, "ground_state": {"method": "r²SCAN", "program": "our DFT code", "energy_above_hull_meV_per_atom": 27, "magnetic_order": "none"}, "run_times": {"this_property": ["Our DFT code, r²SCAN single point with Bader charges (10 atoms, 648 k-points): 44 s on 4 vCPUs (AMD EPYC)."]}}